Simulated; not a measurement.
{"formula": "KNaThF6", "space_group": "P-3", "property": "surface energy and band edges", "of": {"face": "(0 0 0 1)", "termination": "K, with 3 F at 0.52 Å beneath it as cut"}, "method": {"name": "r²SCAN on a slab, with HSE06 for the band edges that are marked so", "program": "dft", "known_error": "In our tests on ten faces, ionisation energies were on average 0.4 eV off in HSE06 and 0.8 in r²SCAN, and up to 1.1 and 1.7 too low (MgO), and seven faces' affinities 0.3 and 0.4 eV off on average, and up to 0.9 and 1.2; the surface energy is untested."}, "notes": ["The cut breaks 17.5 K–F (2.78 Å) bonds per nm², for the two new faces together.", "The slab is bare and stoichiometric. A learned potential (PET-OMat) chose its cut and starting positions, from which r²SCAN relaxed it, with its middle held. A reconstruction may have been missed.", "The remaining notes are on the crystal's structure and ground state.", "The gap of a halide in r²SCAN is typically 25 to 35% too narrow, by our tests.", "With spin–orbit coupling a gap in r²SCAN is usually too narrow, so it needn't be nearer the real one than the gap without."], "caution": "Some of these results are doubtful; see the notes after them.", "structure": {"cell": {"a": 6.288, "c": 7.864}, "sites": [["K", "2d", "1/3", "2/3", 0.1096], ["Na", "2c", 0, 0, 0.2657], ["Th", "2d", "1/3", "2/3", 0.6234], ["F", "6g", 0.0774, 0.3875, 0.4011], ["F", "6g", 0.1052, 0.381, 0.8247]], "relaxed_in": "r²SCAN", "starting_structure": "a measured one from the Crystallography Open Database", "slab": {"atoms": 54, "thickness_A": 23.6, "surface_cell": {"a": 6.29, "b": 6.29, "gamma": 120.0}}}, "values": {"surface_energy_J_per_m2": 0.21, "ionisation_energy_eV": 7.7, "electron_affinity_eV": 0.25, "ionisation_energy_hse06_eV": 8.78, "electron_affinity_hse06_eV": -0.53, "tensile_surface_stress_averaged_over_directions_N_per_m": 0.0, "outer_atoms_move_out_from_slab_middle_A": {"K": -0.14}}, "ground_state": {"method": "r²SCAN", "program": "dft", "energy_above_hull_meV_per_atom": 0, "magnetic_order": "none"}, "notes_on_the_results": {"notes": ["The gap is wider than any in our tests, so the band edges may be off by more than in those.", "The values leave out spin–orbit coupling, which takes the crystal's gap from 7.45 to 7.34 eV, and can move both band edges."]}, "run_times": {"this_property": ["The learned potential PET-OMat, first guess at the structure, which DFT may not use (18 atoms): 6 s on 4 vCPUs (AMD EPYC).", "The learned potential PET-OMat, screening and relaxations of candidate slabs, 3 runs (at most 128 atoms): from 86 s (1 face) to 10 min (13 faces) on 16 vCPUs (AMD EPYC), summing to 13 min.", "r²SCAN relaxation in a fixed cell, 8 runs (cell with vacuum): from 15 s (36 atoms, 9 k-points, 5 steps) to 55 s (90 atoms, 6 k-points, 5 steps) on 16 vCPUs, summing to 3.8 min.", "r²SCAN single point, 7 runs: from 15 s (18 atoms, 4×4×4 k-mesh) to 39 s (36 atoms, 4 k-points, cell with vacuum) on 4 vCPUs (Intel Xeon), summing to 3.3 min.", "r²SCAN single point, 8 runs (cell with vacuum): from 12 s (54 atoms, 16 k-points) to 43 s (54 atoms, 12 k-points) on 16 vCPUs, summing to 3.3 min.", "r²SCAN single point with band energies, 4 runs (cell with vacuum): from 22 s (54 atoms, 16 k-points, bands at 8 k-points) to 84 s (90 atoms, 8 k-points, bands at 17 k-points) on 16 vCPUs (Intel Xeon), summing to 3.8 min.", "r²SCAN single point with band energies, 2 runs (18 atoms, bands at 1 k-point): 12 s (18 k-points) and 13 s (24 k-points) on 4 vCPUs (Intel Xeon).", "HSE06 single point with band energies (18 atoms, 18 k-points, bands at 1 k-point): 14 s on 16 vCPUs (Intel Xeon).", "HSE06 single point, 4 runs (4 k-points, cell with vacuum): from 13 s (36 atoms) to 69 s (54 atoms) on 16 vCPUs, summing to 2.7 min.", "Together these used 7.5 vCPU-hours.", "These runs were for 4 cuts of its faces together."]}}